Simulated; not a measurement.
{"formula": "Fe3B", "space_group": "I-4", "property": "magnetocrystalline anisotropy and orbital moments", "method": {"name": "r²SCAN with spin–orbit coupling, in the projected form, by second variation, summed by tetrahedra, without the spins' canting", "program": "dft", "known_error": "On 20 ferromagnetic metals in our tests, given their measured structures and orders, it had the measured easy direction for 16 and the anisotropy constant within a factor of two for 10, but another order can reverse its sign. r²SCAN has no unique form for spins that can tilt. On 60 random magnets with small cells, in the DFT code but with smearing, older PAW data and coarser k-meshes, the spin–orbit part in its multicollinear form, which we trust less, differed from the projected form's by a median of 21%, and had the other sign for 6."}, "notes": ["Spin–orbit coupling is added to the collinear state by second variation. In r²SCAN the spin moments within atomic spheres are Fe1 2.43, Fe2 2.66, Fe3 2.55, B −0.22 μB.", "The anisotropy is for 0 K, and includes the dipolar energy. We haven't tested the orbital moments against measurements.", "An element's sites are numbered as they come in the structure.", "The remaining notes are on the crystal's structure and ground state.", "A real form can lie above another if it is made at high pressure or temperature. DFT can also misrank two forms, as r²SCAN puts rutile above anatase, and hcp Co above bcc.", "r²SCAN puts the magnetic metals Cr, Fe and Co too low in energy beside many of their compounds, so one that has been made can seem unstable, most of all where that element is among its competing phases.", "r²SCAN can give a metal moments that are too large, or that the real one lacks, and can choose the wrong order."], "caution": "Some of these results are doubtful; see the notes after them.", "values": {"anisotropy_constant_MJ_per_m3": 0.063, "anisotropy_energy_meV_per_magnetic_atom": 0.0052, "easy_axis": "c", "direction_is_clear_of_the_k_point_error": false, "spin_magnetisation_T": 2.15, "orbital_moments_μB": {"spins along c": {"Fe1": 0.059, "Fe2": 0.054, "Fe3": 0.049, "B": -0.003}, "spins along a": {"Fe1": 0.06, "Fe2": 0.053, "Fe3": 0.054, "B": -0.002}}}, "measured": ["Measured: magnetic anisotropy constant -0.32 MJ/m³ (tetragonal, 298 K).", "Measured: saturation magnetisation 1.61 T (tetragonal, 298 K).", "Measured: saturation magnetisation 1.62 T (tetragonal, 298 K)."], "structure": {"cell": {"a": 8.605, "c": 4.268}, "sites": [["Fe", "8g", 0.0212, 0.1387, 0.2357], ["Fe", "8g", 0.0861, 0.6039, 1.0018], ["Fe", "8g", 0.1829, 0.7151, 0.511], ["B", "8g", 0.0346, 0.2069, 0.7329]], "relaxed_in": "r²SCAN", "starting_structure": "a calculated one from the Materials Project"}, "ground_state": {"method": "r²SCAN", "program": "dft", "energy_above_hull_meV_per_atom": 38, "magnetic_order": "ferromagnetic"}, "notes_on_the_results": {"notes": ["The easy axis comes out as c. Spins at right angles to it, along a, cost 0.0052 meV per magnetic atom more, so K = 0.063 MJ/m³, to within about 0.077 from the k-points and how they are summed. K is too near its error, so which direction is easier isn't settled.", "In meV per magnetic atom, the energy along a less that along c is made of +0.0026 from spin–orbit coupling in second variation with smearing, +0.0007 from removing the smearing and +0.0019 from the dipolar fields between the atoms (without a sample's shape). Half the change in each element's spin–orbit energy is Fe +0.0026, B +0.0001. That splits what two elements cause together equally between them, and would add up to the first part if second order were exact.", "Orbital moments are means over a site's atoms, projected on orthogonalised (Löwdin) atomic orbitals, in second variation, and positive where parallel to the atom's spin.", "The anisotropy field 2|K|/M would be 0.074 T and the hardness 0.13, but no field, magnetic hardness or energy product is given as a value, since K's sign isn't settled.", "The dipolar part is summed over the spin density of the run without spin–orbit coupling. It leaves out each atom's field on itself, taking an atom to be all the points that lie nearest to it. With touching spheres as the atoms, it would be +0.0016 meV per magnetic atom, in place of +0.0019.", "In its projected form, r²SCAN sees the spin density only along the direction that is being tested, so a tilt of the spins away from that direction has no exchange field. Symmetry lets the spins cant when they lie along some of these directions. The projected form leaves out the energy of that canting, which can exceed the whole anisotropy, and reverse its sign.", "The finest k-mesh has 2,592 points. The directions' energies are summed on it by tetrahedra, which have no smearing but converge more slowly with the k-mesh. The density, the spin and orbital moments and the elements' shares have a Gaussian smearing of 0.1 eV. The PAW data and the cutoff, of 561 eV, are the defaults of the DFT code.", "The remaining notes are on the crystal's structure and ground state.", "Another structure of this formula, one from the Materials Project in space group Pnma, lies 16 meV per atom below the crystal."]}, "run_times": {"this_property": ["r²SCAN single point (16 atoms, 324 k-points, spin-polarised): 44 s on 8 vCPUs (Intel Xeon).", "NumPy and SciPy, dipolar sum over the spin density: 7 s on 8 vCPUs (Intel Xeon).", "r²SCAN single point with force-theorem magnetic anisotropy, continued from the converged state (16 atoms, 324 k-points, 2,592-point k-mesh for the non-self-consistent bands, spin-polarised): 10 min on 8 vCPUs (Intel Xeon).", "Together these used 91 vCPU-minutes."]}}